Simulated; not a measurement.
{"formula": "FeO", "space_group": "C2/m", "property": "a calculation that gave no result", "of": {"calculation": "a core-hole calculation", "settings": {"element": "O", "functional": "hse06"}}, "method": {"name": "a core-hole calculation in HSE06, for the crystal as relaxed in r²SCAN+U (U = 2.5 eV on Fe)", "program": "dft"}, "notes": ["The remaining notes are on the crystal's structure and ground state.", "The crystal's structure is within 0.1 Å of space group Immm.", "A real form can lie above another if it is made at high pressure or temperature. DFT can also misrank two forms, as r²SCAN puts rutile above anatase, and hcp Co above bcc.", "In our tests on oxides, the gap in r²SCAN with a U missed measured ones by 0.5 eV on average, and was about as often too wide as too narrow.", "r²SCAN+U can choose the wrong magnetic order, or give one to a crystal that really has none.", "With a U, an order of the d orbitals can distort a crystal far more than it really does."], "caution": "The crystal's structure or ground state is in some doubt; see the notes after the results.", "structure": {"cell": {"a": 5.33, "b": 3.096, "c": 2.956, "beta": 123.14}, "sites": [["Fe", "2a", 0, 0, 0], ["O", "2d", 0, 0.5, 0.5]], "relaxed_in": "r²SCAN+U (U = 2.5 eV on Fe)", "starting_structure": "a measured one from the Crystallography Open Database"}, "ground_state": {"method": "r²SCAN+U", "program": "dft", "energy_above_hull_meV_per_atom": 31, "magnetic_order": "antiferromagnetic", "kind_of_order_is_decided_in_this_method": false}, "notes_on_the_results": {"notes": ["It was stopped before it finished.", "The remaining notes are on the crystal's structure and ground state.", "The crystal's relaxation began in space group R-3m with 2 atoms in the primitive cell, and didn't keep that symmetry.", "Another structure of this formula, one from the Materials Project in space group C2/c, lies 14 meV per atom below the crystal.", "The lowest calculated mixture of competing phases rests on the fitted energy of Fe, with which that metal's compounds are usually off by 0.1 eV for each of its atoms, and seldom by over 0.3. Alloys and other metal-rich compounds of Fe are left out in r²SCAN+U, and one of them might lower the mixture.", "The magnetic order is undecided, since a last start reached a state below the one that is given, and no other orders were tried there.", "The magnetic order is in doubt, since the runs that ranked the orders may have filled the orbitals differently.", "Relaxed from bonds that are long and short in turn from ion to ion, which the starting structure's symmetry forbids, the crystal reaches a state with opposed spins that lies 23 meV per Fe below the state that is given, with a gap of about 1.6 eV. That shifts atoms by up to 0.15 Å, and the gain includes any tilts or other moves that come with it. So it would distort, and the values are the undistorted crystal's."]}, "run_times": {"this_calculation": ["HSE06 single point (4 atoms, 240 k-points, spin-polarised): 3.2 min on 16 vCPUs (AMD EPYC).", "PBEsol+U DFPT permittivity and Born charges with their ground state (4 atoms, 500 k-points, 600-point k-mesh for the field's response in a reduced basis, 1,792-point k-mesh for the sum of the electric susceptibility, spin-polarised): 1.8 min on 16 vCPUs (AMD EPYC).", "pydefect, image-charge correction: 1 s on 4 vCPUs (Intel Xeon).", "HSE06 ΔSCF core-level binding energy from a ground state and a core-hole run, unfinished (60 atoms, 16 k-points, spin-polarised): 6.0 h on 32 vCPUs (AMD EPYC).", "Together these used 193 vCPU-hours."]}}